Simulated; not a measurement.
{"formula": "Sc2IrGa3", "space_group": "Fmmm", "property": "plasma frequency and Fermi velocity", "method": {"name": "r²SCAN", "program": "The DFT code and BoltzTraP2 26.3.1", "known_error": "In our tests on 28 metals, its plasma frequencies missed the measured ones by 13% in the median and were mostly too high, most of all in the magnets Fe and FeSn, at 1.7 and 2.6 times the measured."}, "notes": ["BoltzTraP2 interpolated the bands from 3224 irreducible k-points. The sums over the Fermi surface are at 300 K, without spin–orbit coupling. The plasma frequency is Drude's, unscreened. All electrons are taken to have one mean free path λ, which isn't calculated. Correlations that make electrons heavier are left out."], "structure": {"cell": {"a": 6.353, "b": 8.686, "c": 14.927}, "sites": [["Sc", "8f", 0.25, 0.25, 0.25], ["Sc", "8g", 0.2418, 0, 0], ["Ir", "8i", 0, 0, 0.162], ["Ga", "8i", 0, 0, 0.3305], ["Ga", "16m", 0, 0.2494, 0.4166]], "relaxed_in": "r²SCAN", "starting_structure": "a calculated one from the Alexandria database"}, "values": {"plasma_frequency_eV": 3.82, "rms_fermi_velocity_1e5_m_per_s": 4.85, "resistivity_times_mean_free_path_1e-16_ohm_m2": 17.4, "lowest_plasma_frequency_eV": 3.18, "highest_plasma_frequency_eV": 4.62, "resistivity_times_mean_free_path_along_best_axis_1e-16_ohm_m2": 12.0, "resistivity_times_mean_free_path_along_worst_axis_1e-16_ohm_m2": 28.2}, "ground_state": {"method": "r²SCAN", "program": "dft", "energy_above_hull_meV_per_atom": 71, "magnetic_order": "none"}, "notes_on_the_results": {"notes": ["The plasma frequency is 4.62 eV along a, 3.51 along b and 3.18 along c, with a root mean square of 3.82. On their own k-mesh, these sums have 0.41 states per eV and atom at the Fermi level.", "The resistivity times λ is 12.0 × 10⁻¹⁶ Ω m² along a, 18.8 along b and 28.2 along c, with a harmonic mean of 17.4.", "The remaining notes are on the crystal's structure and ground state.", "Another structure of this formula, one from OQMD in space group P6_3/mmc, lies 46 meV per atom below the crystal."]}, "run_times": {"this_property": ["r²SCAN single point with band energies, 10 runs (12 atoms, 240 k-points): from 8 s (bands at 77 k-points) to 86 s (bands at 1,612 k-points) on 16 vCPUs (Intel Xeon), summing to 6.2 min.", "BoltzTraP2, band interpolation and Boltzmann transport, 4 runs (12 atoms, 6 bands): from 3 s (77 irreducible k-points) to 8 s (1,152 irreducible k-points) on 4 vCPUs (AMD EPYC), summing to 19 s.", "BoltzTraP2, band interpolation and Boltzmann transport (12 atoms, 6 bands, 3,224 irreducible k-points): 37 s on 32 vCPUs (Intel Xeon).", "Together these used 2.0 vCPU-hours."]}}